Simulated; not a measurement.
{"formula": "In2SnMoO8", "space_group": "Cmmm", "property": "band gap under pressure", "method": {"name": "r²SCAN, from cells of slightly less and more volume with the shape and atoms relaxed, at 0 K", "program": "dft", "known_error": "In our tests of r²SCAN on nine mostly stiff crystals without moments, the gap's dE/d ln V was on average 1.0 eV from the measured one and its dE/dP 7 meV per GPa, though a soft crystal's error per GPa can be many times that."}, "notes": ["The slopes leave out spin–orbit coupling, which can change them.", "The remaining notes are on the crystal's structure and ground state.", "The gap in r²SCAN is typically 20 to 30% too narrow, by our tests."], "values": {"gap_slope_with_pressure_meV_per_GPa": 15.2, "gap_slope_with_log_volume_eV": -2.72, "least_direct_gap_slope_with_log_volume_eV": -2.68, "hydrostatic_bulk_modulus_GPa": 179}, "structure": {"cell": {"a": 6.675, "b": 6.934, "c": 6.384}, "sites": [["In", "4k", 0, 0, 0.2518], ["Sn", "2b", 0.5, 0, 0], ["Mo", "2c", 0.5, 0, 0.5], ["O", "4g", 0.2047, 0, 0], ["O", "4h", 0.2141, 0, 0.5], ["O", "8n", 0, 0.317, 0.2717]], "relaxed_in": "r²SCAN", "starting_structure": "a calculated one from the Alexandria database"}, "ground_state": {"method": "r²SCAN", "program": "dft", "energy_above_hull_meV_per_atom": 84, "band_gap_eV": 1.27, "band_gap_with_spin_orbit_eV": 1.27, "magnetic_order": "none"}, "notes_on_the_results": {"notes": ["With 2% less and more volume (steps of 0.02 in ln V), and the shape and atoms relaxed, the pressure changes by +3.79 and −3.35 GPa, which is a bulk modulus of 179 GPa. Each 1% of volume changes a by 0.29%, b by 0.53% and c by 0.18%.", "The r²SCAN gap changes by +55 meV when squeezed and by −53 meV when stretched, so dE/d ln V is −2.72 eV and dE/dP is 15.2 meV per GPa.", "The least direct gap changes by +54 meV when squeezed and by −53 meV when stretched, so its dE/d ln V is −2.68 eV and its dE/dP is 15.0 meV per GPa."]}, "run_times": {"this_property": ["r²SCAN relaxation in a fixed cell, 6 runs (12 atoms, 256 k-points): from 9 s (1 step) to 17 s (3 steps) on 16 vCPUs (Intel Xeon), summing to 81 s.", "r²SCAN single point with band energies, 3 runs (12 atoms, 72 k-points): from 7 s to 11 s (both of those: bands at 54 k-points) on 4 vCPUs, summing to 25 s.", "Together these used 23 vCPU-minutes."]}}